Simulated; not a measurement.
{"formula": "ScCu5Ga2", "space_group": "P4/mmm", "property": "Bader charges", "method": {"name": "r²SCAN, with Bader's analysis of the density", "program": "our DFT code", "known_error": "In our tests on over 100 crystals, our DFT code's and VASP's mean charges of an element differed by 0.01 e in the median, and by about 0.3 e at most, in perchlorates, where our DFT code's match a calculation with all the electrons."}, "notes": ["Sites are numbered by element in the order of the structure's list, and are given only where an element's atoms differ by 0.05 e or more.", "A Bader charge is not an oxidation state: in a salt it's usually smaller, and in an alloy it also counts how the atoms share the space.", "Our own script averages the atoms' charges, and gives any maximum of the density on a bond between two like atoms of a non-metal or metalloid to those atoms.", "Electrons between the atoms, as in an electride, count as an atom's unless the density has a maximum there."], "values": {"mean_charges_e": {"Sc": 1.5, "Cu": -0.25, "Ga": -0.12}, "charges_of_unlike_sites_e": {"Cu1": 0.06, "Cu2": -0.33, "Ga1": -0.06, "Ga2": -0.17}, "mean_basin_volumes_Å3": {"Sc": 10.2, "Cu": 13.4, "Ga": 15.2}}, "structure": {"cell": {"a": 4.242, "c": 5.974}, "sites": [["Sc", "1a", 0, 0, 0], ["Cu", "1d", 0.5, 0.5, 0.5], ["Cu", "4i", 0, 0.5, 0.271], ["Ga", "1b", 0, 0, 0.5], ["Ga", "1c", 0.5, 0.5, 0]], "relaxed_in": "r²SCAN", "starting_structure": "a calculated one from the Open Quantum Materials Database"}, "ground_state": {"method": "r²SCAN", "program": "our DFT code", "energy_above_hull_meV_per_atom": 77, "magnetic_order": "none"}, "run_times": {"this_property": ["Our DFT code, r²SCAN single point with Bader charges (8 atoms, 810 k-points): 28 s on 4 vCPUs (AMD EPYC)."]}}